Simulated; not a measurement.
{"material": "amorphous Si₅₅Y₃₆Ca₉ oxynitride with 53% N", "nominal_atomic_percent": {"Ca": 3.8, "N": 30.61, "O": 27.15, "Si": 23.23, "Y": 15.21}, "how_its_cells_were_made": "The learned potential PET-MAD-S 1.6 cooled 6 melts of about 103 atoms (starting temperature 3900 to 4400 K) at 85 to 96 K/ps, with its pressure corrected to DFT's, to 45% of their starting temperature, and then to 300 K in a few ps. VASP, in r²SCAN+rVV10 without spin, then relaxed each glass's atoms and volume at 0 K. Springs kept the hot anions from pairing. So fast a quench leaves more disorder than a real glass has, and the composition may really crystallise or unmix.", "cell": "Number 4 of 6. One cell's values scatter about the glass's.", "atoms_in_the_cell": {"Ca": 4, "N": 31, "O": 28, "Si": 24, "Y": 15}, "structure": {"method": "A learned potential's quench, last relaxed in r²SCAN+rVV10 by our DFT code.", "cubic_cell_side_angstrom": 10.967, "positions_angstrom": {"Ca": [[10.88, 2.44, 0.38], [0.47, 2.52, 6.33], [5.09, 5.91, 2.44], [8.06, 7.54, 4.98]], "N": [[4.12, 10.33, 0.33], [10.54, 8.98, 7.8], [3.74, 5.86, 9.24], [10.8, 0.37, 2.09], [5.57, 1.65, 1.15], [9.73, 6.75, 6.77], [6.41, 5.58, 9.97], [5.88, 2.88, 9.3], [8.74, 9.2, 2.69], [0.83, 2.97, 2.49], [6.04, 3.58, 3.13], [8.04, 9.11, 7.34], [0.15, 8.52, 1.45], [7.54, 5.09, 7.48], [6.11, 7.59, 8.57], [5.42, 10.32, 7.89], [1.94, 3.95, 4.75], [4.57, 4.19, 0.59], [2.17, 4.24, 7.57], [1.02, 7.93, 5.5], [3.91, 0.31, 2.92], [1.27, 6.85, 8.2], [8.72, 7.09, 9.31], [8.79, 6.35, 1.14], [9.7, 0.12, 5.94], [7.14, 10.01, 9.87], [9.72, 2.2, 4.14], [9.96, 3.91, 7.32], [3.53, 5.94, 6.39], [6.26, 9.99, 2.03], [5.14, 7.49, 0.32]], "O": [[9.46, 9.89, 0.1], [4.45, 8.42, 6.2], [1.26, 10.69, 10.03], [6.64, 9.14, 4.48], [10.94, 6.23, 2.78], [3.97, 7.15, 4.05], [8.62, 5.07, 5.04], [7.68, 0.56, 3.9], [2.72, 9.75, 7.93], [1.21, 0.78, 7.49], [4.32, 3.35, 5.87], [1.24, 1.13, 4.46], [7.24, 3.9, 0.63], [9.33, 3.71, 1.71], [9.18, 0.35, 8.65], [2.62, 8.07, 10.61], [3.27, 1.2, 9.07], [7.72, 2.18, 6.08], [6.03, 6.28, 5.19], [3.64, 10.75, 5.76], [1.55, 3.91, 10.34], [2.55, 5.34, 2.43], [8.49, 1.38, 10.91], [3.33, 8.46, 2.02], [0.34, 6.35, 0.05], [1.98, 9.6, 3.78], [9.34, 4.15, 10.16], [3.48, 2.95, 2.71]], "Si": [[8.67, 4.74, 0.59], [10.03, 9.81, 1.78], [2.98, 4.34, 6.04], [2.08, 0.16, 8.7], [7.37, 9.98, 3.29], [2.15, 3.87, 3.06], [5.15, 6.72, 9.74], [0.13, 1.58, 3.29], [3.9, 8.65, 0.49], [8.7, 1.24, 5.12], [9.13, 7.91, 7.93], [4.12, 9.82, 7.02], [9.04, 5.14, 6.66], [2.7, 5.94, 7.9], [8.54, 10.92, 10.16], [4.57, 6.91, 5.54], [5.97, 4.04, 10.53], [10.43, 6.9, 1.37], [4.93, 3.07, 1.89], [5.0, 0.12, 1.64], [9.36, 10.28, 7.34], [0.36, 7.51, 6.91], [7.32, 6.25, 8.72], [6.62, 9.25, 8.37]], "Y": [[7.68, 2.12, 2.05], [5.34, 0.66, 9.78], [3.44, 3.37, 9.23], [10.16, 4.38, 3.6], [2.08, 10.44, 1.82], [1.72, 7.45, 3.5], [0.63, 8.54, 9.99], [1.1, 10.16, 5.69], [8.1, 2.93, 8.37], [3.43, 1.64, 4.58], [2.52, 5.76, 0.26], [4.42, 9.39, 3.94], [0.08, 4.98, 8.99], [7.44, 8.31, 0.52], [6.45, 4.02, 5.31]]}}, "density": {"method": "The volume that VASP's r²SCAN+rVV10 gave after the learned potential's quench.", "known_error": "It was 4% from the measured density (root mean square) in 45 oxide glasses and dense films.", "g_per_cm3": 3.84}, "thermal_conductivity": {"method": "Calculated by the harmonic theory of Allen and Feldman, in r²SCAN+rVV10 without spin, by our plane-wave PAW DFT code. That relaxed the cell's atoms again at its volume, to 0.003 eV/Å, and found its force constants by perturbation theory, at 500 eV and Γ. They were interpolated to 4×4×4 wavevectors, with the long-ranged forces of the Born charges. A mode's diffusivity sums its couplings to the others by the heat flux, and we gave that sum's delta function a Gaussian's standard deviation of 1.4 meV, which is four spacings of the lower half of the modes. The modes have Bose–Einstein statistics, and the structure is frozen at every temperature. Anharmonicity, the long free paths of sound waves, any electrons' heat and a film's interfaces are left out.", "known_error": "It usually reads low, and it failed its check on films. For about 55 bulk oxide glasses at room temperature, it gave a median 0.8 of the measured value, and 0.65 to 1.1 for eight in ten. About a quarter of those were measured as diffusivities, which we multiplied by our own heat capacities. For 19 oxide and nitride films the median was 0.8 too, but that range was 0.5 to 1.6, and it predicted the changes between one laboratory's films no better than assuming none. In–Zn and In–Ga–Zn oxides read 0.45 to 0.75, and no oxide of Hf or Zr could be checked. Other temperatures are nearly unchecked, and the cold values can be much lower still, as Si₃N₄'s was at 100 K.", "at_300_k_w_per_m_k": 0.822, "along_x_y_and_z_at_300_k_w_per_m_k": [0.821, 0.858, 0.787], "by_temperature_w_per_m_k": {"100 K": 0.4, "150 K": 0.562, "200 K": 0.677, "250 K": 0.76, "300 K": 0.822, "400 K": 0.904, "500 K": 0.953, "600 K": 0.984}}, "dielectric_response": {"method": "Perturbation theory in r²SCAN+rVV10 by our DFT code, on a shifted 2×2×2 mesh, with the ions' part from the harmonic modes at Γ. One soft mode can dominate that part in a cell.", "known_error": "These weren't themselves checked against measurements. In 356 oxide cells both constants were a median 2% above those of a method in VASP, whose static constant erred by about 25% against measured oxides. That one was 1.6 to 1.8 times too high for five of nine films with much La or Zr, and only 0.4 to 0.6 of the four highest measured constants, those of Nb₂O₅, SrTa₂O₆, LaLuO₃ and a bismuth borate.", "electronic_dielectric_constant": 3.92, "static_dielectric_constant": 13.3, "mean_born_charges_e": {"Ca": 2.47, "N": -2.51, "O": -2.19, "Si": 3.11, "Y": 3.65}}, "run_times": ["r²SCAN+rVV10 relaxation, perturbation theory with a field and Allen–Feldman sums in our DFT code (102 atoms): 497 s on 16 vCPUs (AMD EPYC)."]}